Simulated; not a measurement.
{"formula": "Cs2NaPrF6", "space_group": "Fm-3m", "property": "band gap", "method": {"name": "HSE06, without phonons or spin–orbit coupling", "program": "our DFT code"}, "notes": ["HSE06's band edges were sought on its k-mesh, at points where the ground state's bands lie at or near their edges, and where its own levels pointed to a narrower gap. So a place that symmetry doesn't fix is usually taken from those bands, and is only rough.", "Real 4f levels can lie within the gap, and absorb light below it.", "Coordinates of k are in the reciprocal axes of the conventional cell.", "The remaining notes are on the crystal's structure and ground state.", "Pr is calculated as trivalent, with its 4f electrons held in the core, so their moment and levels are left out. Its PAW file is pslibrary's, regenerated with an added f projector that was set by agreement with VASP.", "Pr's filled 4f level can really lie above the anions' bands, and narrow the gap greatly. Pr₂O₃'s measured optical gap is 3.9 eV (quoted by Boust et al., arXiv:2110.00400), while in our test HSE06 gave 5.3 with Pr's 4f shell frozen."], "structure": {"cell": {"a": 9.222}, "sites": [["Cs", "8c", 0.25, 0.25, 0.25], ["Na", "4a", 0, 0, 0], ["Pr", "4b", 0.5, 0.5, 0.5], ["F", "24e", 0.2504, 0, 0]], "relaxed_in": "r²SCAN", "starting_structure": "a calculated one from the Materials Project"}, "values": {"band_gap_eV": 8.87, "gap_type": "indirect", "valence_top_at": "near k = (0.95, 0.24, 0.24)", "conduction_bottom_at": "Γ", "least_direct_gap_eV": 8.92, "least_direct_gap_at": "Γ"}, "ground_state": {"method": "r²SCAN", "program": "our DFT code", "energy_above_hull_meV_per_atom": 23, "band_gap_eV": 7.69, "magnetic_order_without_4f_moments": "none"}, "notes_on_the_results": {"on_the_method": {"known_error": "In our tests on 19 halides to which it gave over 6 eV, HSE06 was 2 eV narrower than the measured gap on average."}}, "run_times": {"this_property": ["Our DFT code, HSE06 single point with band energies (10 atoms, 3×3×3 k-mesh, bands at 4 k-points): 47 s on 16 vCPUs (Intel Xeon)."]}}